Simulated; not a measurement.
{"formula": "YPdIn", "space_group": "Pnma", "property": "orbital make-up of the electronic states", "method": {"name": "r²SCAN, with Löwdin's projections of the states", "program": "our DFT code", "known_error": "In our tests on 61 crystals, our DFT code and VASP agreed within 0.05 eV on a centre and 1 point on a share nine times in ten, but another choice of orbitals often changes a share by 10 to 60% of itself, and typically moves a centre by 0.1 eV, or by 0.3 for an early metal's d and 0.7 for a metal's p."}, "notes": ["Our DFT code projects the states on free atoms' orbitals, made orthogonal by Löwdin's method, and our own script averages over energy, so counts and shares are approximate.", "A shell's centre is the mean energy of the middle 80% of its filled states, over all its element's atoms, and its marks are the means around their 10% and 90% points. Its count includes its share of the bonds, so a formally empty shell has one too.", "Energies are from the Fermi level, and states are counted down to −12 eV, or −17 for Y 4d, In 5s and In 5p. A shell may have gaps between its marks, so its centre is a mean and needn't be a level. Weight in a distant band can pull a mark far out, and the centre too.", "Densities of states are of both spins, and are converged to about 5%, except beside narrow peaks and in dips. Those at the Fermi level are averaged over about 0.1 eV, so beside a steep edge they take in its tail.", "The rest of the states lies in shells that aren't named, such as most elements' outer s, or in no orbital, as between the atoms. Most metals' empty p shells aren't projected on, so their neighbours' counts and shares take in part of that weight.", "The d shell of Y is wide enough to take in part of the neighbours' states, so its weight in the filled states and at the Fermi level can be too high.", "These states are calculated without spin–orbit coupling, which would split In 5p."], "values": {"filled_shells": {"Y 4d": {"electrons_per_atom": 1.9, "centre_eV": -2.36, "lower_mark_eV": -5.6, "upper_mark_eV": -0.4}, "Pd 4d": {"electrons_per_atom": 9.3, "centre_eV": -3.49, "lower_mark_eV": -4.3, "upper_mark_eV": -2.6}, "In 5s": {"electrons_per_atom": 1.1, "centre_eV": -6.06, "lower_mark_eV": -7.9, "upper_mark_eV": -1.9}, "In 5p": {"electrons_per_atom": 2.3, "centre_eV": -2.58, "lower_mark_eV": -5.4, "upper_mark_eV": -0.5}}, "states_at_the_fermi_level_per_eV_per_atom": 0.49, "mean_states_per_eV_per_atom_in_ranges_from_the_fermi_level": {"−1.5 to 0 eV": 0.49, "−0.3 to 0 eV": 0.45, "0 to 0.3 eV": 0.48, "0 to 1.5 eV": 0.67}, "shares_at_the_fermi_level_percent": {"Y 4d": 42, "In 5p": 34, "Pd 4d": 10, "In 5s": 3, "the rest": 12}, "states_at_the_fermi_level_per_eV_per_atom_of_its_element": {"Y 4d": 0.63, "Pd 4d": 0.15, "In 5s": 0.04, "In 5p": 0.5}}, "structure": {"cell": {"a": 7.025, "b": 4.545, "c": 8.228}, "sites": [["Y", "4c", 0.0324, 0.25, 0.1828], ["Pd", "4c", 0.2541, 0.25, 0.8838], ["In", "4c", 0.1515, 0.25, 0.563]], "relaxed_in": "r²SCAN", "starting_structure": "a calculated one from the Alexandria database"}, "ground_state": {"method": "r²SCAN", "program": "our DFT code", "energy_above_hull_meV_per_atom": 29, "magnetic_order": "none"}, "notes_on_the_results": {"notes": ["Within 1.5 eV of the Fermi level the density of states, per eV and atom and averaged over about 0.1 eV, is highest (0.92) at +1.30 eV. Within 1.5 eV of the Fermi level it is lowest (0.35) at −0.30 eV.", "The remaining notes are on the crystal's structure and ground state.", "The crystal lies 29 meV per atom above another structure of this formula, one from the Materials Project in space group P-62m."]}, "run_times": {"this_property": ["Our DFT code, r²SCAN single point with density of states (12 atoms, 200 k-points, 1,200-point k-mesh for the density of states): 25 s on 16 vCPUs (AMD EPYC)."]}}